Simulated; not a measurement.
{"material": "amorphous Ga₈₉Sn₁₁ oxide", "family": "amorphous oxide semiconductors", "design": {"base": "Ga", "second": "Sn", "second_percent": 11, "third": null, "third_percent": 0, "fourth": null, "fourth_percent": 0}, "nominal_atomic_percent": {"Ga": 34.83, "O": 60.86, "Sn": 4.31}, "method": "One cell of this glass, which learned potentials quenched from the melt and DFT then relaxed. One cell's values scatter about the glass's. Springs kept the hot anions from pairing. So fast a quench leaves more disorder than a real glass has, and the composition may really crystallise or unmix. VASP then calculated the cells in r²SCAN+rVV10 at one k-point, without spin. A learned potential proposes how the ions follow a strain or a field, and directions in which it slides are pinned. That can leave one cell's modulus a fifth too high. The moduli are Voigt's averages, an upper bound. Neighbours are counted within 1.32 times the cation's usual distance to its three nearest anions, and their means are over the cations. The mean bond length averages each kind of bond's median. The formation energy is from the elements' crystals and molecules, with no correction. The electrons' responses are plain r²SCAN's. The spectrum is of independent electrons on a finer mesh, with the empty bands raised by HSE06's shift. Tauc's line is fitted where α is 30,000 to 200,000 per cm, and no gap is given where it ends well below the cells' lowest transitions. The index is at 633 nm, from ε∞ in a finite field, with that spectrum's dispersion.", "check_against_measurements": {"summary": "Against measurements on dense films and bulk glasses of oxides and oxynitrides, this method's mean error, and its root-mean-square error in a change, were: density 1% low and 5% (45 cases); Young's modulus 18% low and 21% (29 cases); index 1% high and 3% (34 cases); dielectric constant κ 3% low and 37% (76 cases); Tauc gap 13% low and 23% (31 cases, and 1 with no value). Over amorphous materials of all sorts, they were 1% high and 2% for 50 bond lengths, and 1% high and 13% for 53 coordination numbers. No formation energy or thermal conductivity was compared.", "properties": {"density": {"bar": "met", "least_change_taken_as_resolved": "12%"}, "Young's modulus": {"bar": "missed, with an error in a change of 21% (23% among films), against a bar of 11% and 64% for predicting no change", "least_change_taken_as_resolved": "26%"}, "refractive index": {"bar": "missed, with an error in a change of 4.1% among films, against a bar of 3.5% and 19% for predicting no change", "least_change_taken_as_resolved": "7%"}, "dielectric constant κ": {"bar": "missed, with an error in a change of 37% (45% among films), against a bar of 15% and 90% for predicting no change", "least_change_taken_as_resolved": "57%"}, "mean bond length": {"bar": "missed, with an error in a change of 2.7% among films, against a bar of 2% and 22% for predicting no change", "least_change_taken_as_resolved": "4%"}, "mean coordination number": {"bar": "missed, with an error in a change of 13% (15% among films), against a bar of 10% and 69% for predicting no change", "least_change_taken_as_resolved": "17%"}}}, "atoms_in_the_cell": {"Ga": 34, "O": 59, "Sn": 4}, "density_g_per_cm3": 5.379, "youngs_modulus_gpa": 107.58, "mean_coordination": 4.763, "mean_bond_length_angstrom": 1.916, "formation_energy_ev_per_atom": -1.964, "static_dielectric_constant": 11.683, "refractive_index": 1.911, "bulk_modulus_gpa": 100.515, "shear_modulus_gpa": 40.7, "electronic_dielectric_constant": 3.536, "hse06_gap_between_levels_at_gamma_ev": 3.193, "failures": [], "structure_from_the_learned_potential": {"cubic_cell_side_angstrom": 10.546, "positions_angstrom": {"Ga": [[6.909, 1.798, 4.88], [6.484, 5.129, 1.47], [0.007, 7.555, 5.253], [9.434, 4.304, 4.944], [8.746, 9.517, 2.877], [8.13, 2.584, 2.482], [9.476, 0.213, 10.442], [3.857, 4.177, 9.329], [4.153, 0.557, 6.317], [8.725, 6.486, 3.234], [6.645, 3.633, 7.844], [3.726, 8.839, 8.525], [5.927, 6.614, 9.271], [1.761, 5.466, 4.25], [10.104, 1.356, 4.522], [9.298, 8.394, 7.763], [4.495, 5.774, 6.801], [3.497, 5.756, 1.186], [4.735, 1.325, 9.416], [9.312, 1.474, 7.555], [3.672, 8.94, 1.612], [5.77, 7.883, 2.976], [6.495, 9.285, 5.35], [2.658, 2.504, 4.45], [10.073, 5.156, 7.769], [6.319, 4.627, 4.73], [1.26, 10.14, 6.902], [6.896, 9.399, 8.632], [1.463, 2.623, 10.439], [3.827, 2.752, 1.664], [0.633, 5.492, 1.342], [8.756, 6.78, 10.276], [1.307, 0.317, 2.37], [3.34, 8.175, 5.39]], "O": [[10.037, 0.222, 3.051], [5.36, 3.054, 9.042], [2.09, 1.693, 1.387], [0.46, 9.999, 0.639], [5.444, 9.41, 1.855], [0.933, 4.25, 8.53], [8.104, 2.647, 8.482], [10.379, 9.155, 6.295], [9.083, 10.333, 8.593], [4.994, 8.359, 4.664], [2.088, 5.159, 2.515], [1.355, 1.276, 4.164], [10.395, 1.839, 9.658], [8.005, 5.445, 4.74], [4.848, 4.483, 1.745], [7.884, 7.818, 8.928], [3.401, 4.54, 7.58], [10.235, 7.682, 9.404], [6.975, 6.296, 0.158], [6.884, 6.415, 2.762], [2.896, 3.912, 0.359], [3.821, 7.501, 7.075], [4.355, 0.062, 8.069], [1.789, 3.951, 5.284], [5.748, 0.458, 5.441], [8.375, 1.615, 0.721], [9.532, 6.389, 1.463], [6.46, 3.237, 6.089], [7.427, 9.139, 6.862], [6.429, 0.296, 9.666], [2.803, 9.894, 5.857], [9.543, 2.948, 3.669], [4.053, 2.418, 3.411], [10.43, 5.686, 4.18], [1.868, 7.164, 4.987], [4.326, 5.879, 9.938], [9.855, 6.743, 6.83], [4.188, 7.219, 2.14], [8.955, 5.147, 9.264], [9.649, 8.036, 3.695], [6.119, 5.474, 7.781], [0.616, 1.36, 6.958], [2.78, 2.226, 9.021], [7.911, 3.986, 1.266], [8.256, 9.582, 1.044], [1.795, 6.678, 0.492], [4.78, 5.505, 5.039], [6.751, 3.216, 3.624], [7.271, 8.853, 3.772], [7.378, 0.9, 3.032], [3.316, 2.121, 6.172], [1.842, 9.132, 8.332], [8.646, 1.253, 5.71], [0.161, 3.838, 0.717], [3.2, 9.038, 10.395], [9.734, 3.744, 6.607], [2.382, 9.456, 2.717], [5.414, 8.334, 9.02], [4.902, 1.49, 0.748]], "Sn": [[1.934, 3.091, 7.286], [6.601, 0.327, 1.161], [1.284, 8.463, 10.225], [9.043, 3.33, 10.206]]}}, "structure_relaxed_by_dft": {"cubic_cell_side_angstrom": 10.537, "positions_angstrom": {"Ga": [[6.892, 1.818, 4.856], [6.473, 5.107, 1.477], [0.021, 7.542, 5.24], [9.44, 4.293, 4.955], [8.757, 9.496, 2.846], [8.142, 2.58, 2.475], [9.479, 0.203, 10.424], [3.869, 4.202, 9.323], [4.153, 0.551, 6.292], [8.715, 6.474, 3.257], [6.64, 3.646, 7.827], [3.726, 8.839, 8.518], [5.945, 6.637, 9.265], [1.785, 5.451, 4.253], [10.101, 1.351, 4.529], [9.274, 8.382, 7.737], [4.482, 5.783, 6.794], [3.482, 5.758, 1.18], [4.707, 1.335, 9.404], [9.299, 1.489, 7.541], [3.668, 8.941, 1.625], [5.77, 7.863, 2.968], [6.516, 9.28, 5.333], [2.668, 2.503, 4.456], [10.064, 5.15, 7.782], [6.304, 4.659, 4.703], [1.256, 10.135, 6.885], [6.912, 9.416, 8.625], [1.461, 2.623, 10.424], [3.817, 2.752, 1.675], [0.623, 5.476, 1.365], [8.745, 6.783, 10.285], [1.312, 0.319, 2.386], [3.342, 8.177, 5.366]], "O": [[10.022, 0.24, 3.033], [5.357, 3.066, 9.033], [2.09, 1.699, 1.395], [0.469, 9.985, 0.649], [5.451, 9.396, 1.836], [0.925, 4.22, 8.558], [8.086, 2.644, 8.477], [10.368, 9.148, 6.272], [9.056, 10.32, 8.58], [5.006, 8.357, 4.66], [2.096, 5.121, 2.513], [1.364, 1.268, 4.172], [10.386, 1.828, 9.632], [8.01, 5.449, 4.784], [4.828, 4.469, 1.741], [7.864, 7.797, 8.919], [3.374, 4.554, 7.578], [10.222, 7.678, 9.394], [6.959, 6.317, 0.196], [6.858, 6.357, 2.812], [2.882, 3.914, 0.341], [3.805, 7.508, 7.07], [4.354, 0.063, 8.051], [1.765, 3.935, 5.295], [5.761, 0.458, 5.441], [8.388, 1.602, 0.726], [9.512, 6.373, 1.48], [6.445, 3.252, 6.07], [7.45, 9.12, 6.85], [6.423, 0.322, 9.655], [2.795, 9.892, 5.834], [9.549, 2.949, 3.669], [4.076, 2.397, 3.426], [10.434, 5.678, 4.176], [1.877, 7.153, 4.98], [4.324, 5.909, 9.932], [9.86, 6.729, 6.826], [4.172, 7.211, 2.155], [8.932, 5.141, 9.267], [9.665, 8.031, 3.674], [6.112, 5.484, 7.771], [0.612, 1.361, 6.945], [2.778, 2.19, 9.012], [7.898, 3.971, 1.241], [8.246, 9.559, 1.017], [1.777, 6.672, 0.504], [4.73, 5.502, 5.018], [6.753, 3.247, 3.593], [7.283, 8.824, 3.75], [7.36, 0.9, 3.028], [3.329, 2.13, 6.181], [1.832, 9.133, 8.327], [8.627, 1.254, 5.704], [0.149, 3.818, 0.731], [3.198, 9.024, 10.392], [9.729, 3.722, 6.626], [2.392, 9.449, 2.762], [5.421, 8.355, 9.011], [4.896, 1.493, 0.753]], "Sn": [[1.933, 3.084, 7.291], [6.593, 0.337, 1.153], [1.284, 8.452, 10.212], [9.035, 3.319, 10.194]]}}, "run_times": ["melt and quench on the learned potential PET-MAD-S 1.6, 6 runs (97 to 102 atoms): 1,777 to 3,747 s each on 16 vCPUs (AMD EPYC, Intel Xeon).", "r²SCAN+rVV10 relaxation in VASP, 6 runs (97 to 102 atoms): 686 to 1,814 s each on 16 vCPUs (AMD EPYC, Intel Xeon).", "r²SCAN response to a field in VASP, 4 runs (97 to 102 atoms): 1,271 to 2,973 s each on 16 vCPUs (AMD EPYC, Intel Xeon).", "r²SCAN+rVV10 force constants in VASP, 4 runs (97 to 102 atoms): 1,027 to 1,930 s each on 16 vCPUs (AMD EPYC, Intel Xeon).", "r²SCAN+rVV10 elastic constants in VASP, 5 runs (97 to 100 atoms): 1,556 to 2,933 s each on 16 vCPUs (AMD EPYC, Intel Xeon).", "HSE06 levels in VASP, 4 runs (97 to 102 atoms): 233 to 294 s each on 16 vCPUs (AMD EPYC, Intel Xeon).", "r²SCAN optical spectrum in VASP, 4 runs (97 to 102 atoms): 1,084 to 2,565 s each on 16 vCPUs (AMD EPYC, Intel Xeon).", "r²SCAN+rVV10 elastic constants in VASP, with no result: 3,335 s on 16 vCPUs (AMD EPYC)."]}